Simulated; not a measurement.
{"formula": "C10H12IN3", "space_group": "P-1", "property": "Bader charges", "method": {"name": "r²SCAN+rVV10, with Bader's analysis of the density", "program": "our DFT code", "known_error": "In our tests on over 100 crystals, our DFT code's and VASP's mean charges of an element differed by 0.01 e in the median, and by about 0.3 e at most, in perchlorates, where our DFT code's match a calculation with all the electrons."}, "notes": ["Sites are numbered by element in the order of the structure's list, and are given only where an element's atoms differ by 0.05 e or more.", "A Bader charge is not an oxidation state: in a salt it's usually smaller, and in an alloy it also counts how the atoms share the space.", "Our own script averages the atoms' charges, and gives any maximum of the density on a bond between two like atoms of a non-metal or metalloid to those atoms.", "The values leave out spin–orbit coupling.", "The remaining notes are on the crystal's structure and ground state.", "With spin–orbit coupling a gap in r²SCAN+rVV10 is usually too narrow, so it needn't be nearer the real one than the gap without."], "caution": "The crystal's structure or ground state is in some doubt; see the notes after the results.", "values": {"mean_charges_e": {"C": 0.12, "H": 0.09, "N": -0.53, "I": -0.72}, "charges_of_unlike_sites_e": {"C1": 0.4, "C2": 0.41, "C3": 0.01, "C4": 0.29, "C5": 0.0, "C6": -0.07, "C7": -0.02, "C8": -0.02, "C9": -0.09, "C10": 0.29, "H1": 0.1, "H2": 0.09, "H3": 0.11, "H4": 0.08, "H5": 0.12, "H6": 0.1, "H7": 0.07, "H8": 0.05, "H9": 0.11, "H10": 0.07, "H11": 0.1, "H12": 0.11, "N1": -0.79, "N2": -0.8, "N3": -0.01}, "mean_basin_volumes_Å3": {"C": 11.0, "H": 6.5, "N": 10.8, "I": 52.7}}, "structure": {"cell": {"a": 7.749, "b": 8.211, "c": 9.914, "alpha": 114.26, "beta": 103.61, "gamma": 93.37}, "sites": [["C", "2i", 0.0323, 0.5035, 0.2108], ["C", "2i", 0.0433, 0.6496, 0.9304], ["C", "2i", 0.0569, 0.2192, 0.004], ["C", "2i", 0.1028, 0.2319, 0.6322], ["C", "2i", 0.2129, 0.5352, 0.2943], ["C", "2i", 0.2159, 0.2567, 0.5366], ["C", "2i", 0.2354, 0.2506, 0.0873], ["C", "2i", 0.3119, 0.4053, 0.2291], ["C", "2i", 0.3368, 0.1523, 0.4955], ["C", "2i", 0.3624, 0.7636, 0.1055], ["H", "2i", 0.0003, 0.0989, 0.8957], ["H", "2i", 0.0386, 0.8144, 0.4367], ["H", "2i", 0.147, 0.1346, 0.6768], ["H", "2i", 0.1892, 0.3615, 0.4981], ["H", "2i", 0.27, 0.6514, 0.4053], ["H", "2i", 0.3199, 0.1531, 0.0418], ["H", "2i", 0.312, 0.8196, 0.2061], ["H", "2i", 0.3613, 0.0486, 0.5357], ["H", "2i", 0.4048, 0.8714, 0.0766], ["H", "2i", 0.4135, 0.1673, 0.4213], ["H", "2i", 0.4531, 0.4202, 0.2878], ["H", "2i", 0.4743, 0.6954, 0.1274], ["N", "2i", 0.1061, 0.4031, 0.7634], ["N", "2i", 0.219, 0.6317, 0.9759], ["N", "2i", 0.2566, 0.4854, 0.8748], ["I", "2i", 0.2702, 0.832, 0.7268]], "relaxed_in": "r²SCAN+rVV10", "starting_structure": "a measured one from the Crystallography Open Database"}, "ground_state": {"method": "r²SCAN+rVV10", "program": "our DFT code", "energy_above_hull_meV_per_atom": 257, "magnetic_order": "none"}, "notes_on_the_results": {"notes": ["The remaining notes are on the crystal's structure and ground state.", "In our tests on crystals of molecules, so narrow a gap in r²SCAN+rVV10 was typically 25 to 40% narrower than HSE06's, which may itself be too narrow."]}, "run_times": {"this_property": ["Our DFT code, r²SCAN+rVV10 single point with Bader charges (52 atoms, 96 k-points): 32 s on 16 vCPUs (Intel Xeon)."]}}